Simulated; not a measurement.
{"formula": "AgAu2", "space_group": "Cmcm", "property": "optical response and colour of a metal", "method": {"name": "r²SCAN", "program": "dft", "known_error": "In our tests on 21 metals, its reflectance near 633 nm missed the measured one by 4 percentage points in the median, but by 19 to 28 in copper, TiN and AuAl₂, and in an earlier test by 38 in VN."}, "notes": ["The spectrum is that of independent particles, without local fields or spin–orbit coupling. The free electrons' damping isn't calculated, but taken as 0.1 eV. The transitions between bands are smeared by 0.1 eV, and their lifetimes, which would smooth peaks and dips, are left out.", "A reflectance is a flat surface's at normal incidence, and the colour is that of its mirror reflection in daylight. They and ε are means over polarisations. The film is free-standing and has that mean ε, and the sunlight is AM1.5G. The sphere is far smaller than the wavelength, and a value for a range is a mean over photon energy. The dip is the lowest clear local minimum from 390 to 750 nm, and its place is only rough.", "r²SCAN puts the filled d bands of Ag and Au too high, so any transitions from them begin too low, in a true metal by some tenths of an eV.", "The lowest plasmon is taken as the first energy at which ε₁ rises through zero with an ε₂ under 2, or under 5 if that zero is sharp."], "values": {"unscreened_plasma_energy_of_free_electrons_eV": 8.26, "least_unscreened_plasma_energy_over_polarisations_eV": 7.91, "polarisation_of_plasmon_and_onset": "none, as they are those of the mean ε", "lowest_plasmon_eV": null, "interband_onset_eV": null, "reflectance_percent": {"450 nm": 40, "550 nm": 84, "633 nm": 93, "650 nm": 93}, "permittivity_at_633_nm": {"ε1": -14, "ε2": 2.2}, "dip_in_reflectance": {"wavelength_nm": 390, "reflectance_percent": 37}, "interband_ε2": {"0.5 eV": 56, "0.75 eV": 26, "1 eV": 11, "1.25 eV": 5.0, "1.5 eV": 2.8, "2 eV": 1.2, "3 eV": 6.1, "5 eV": 4.4}, "plasmonic_quality_−ε1/ε2_at_633_nm": 6.5, "colour_CIELAB": {"L*": 92, "a*": 0, "b*": 37, "C*": 37}, "sunlight_absorbed_by_an_opaque_piece_percent": 18, "daylight_through_a_10_nm_film_percent": 65, "width_of_hyperbolic_range_eV": 0.0, "absorption_of_a_small_sphere_in_water_um2_per_um3": {"400 to 700 nm": 37, "700 to 1350 nm": 0.83}, "mean_interband_ε2_from_800_to_2500_nm": 17}, "structure": {"cell": {"a": 4.113, "b": 12.348, "c": 4.117}, "sites": [["Ag", "4c", 0, 0.0834, 0.25], ["Au", "4c", 0, 0.4177, 0.25], ["Au", "4c", 0, 0.7493, 0.25]], "relaxed_in": "r²SCAN", "starting_structure": "a calculated one from the Alexandria database"}, "ground_state": {"method": "r²SCAN", "program": "dft", "energy_above_hull_meV_per_atom": 3, "magnetic_order": "none"}, "notes_on_the_results": {"notes": ["The free electrons' plasma energy is 8.26 eV (7.9 along a, 8.2 along b and 8.7 along c). The mean ε₁ first rises through zero at 5.64 eV, but with an ε₂ of 3.7 that is too damped to count as a plasmon. With such a loss a zero counts only if its width is under a fifth of its energy, and this one's width is 5.08 eV. The mean ε has no plasmon up to 24 eV.", "Up to 8 eV, the mean ε₂ of the transitions between bands has a local peak of 7.6 at 3.6 eV. It is already over 1 at 0.3 eV, the lowest energy that is looked at, so no onset is given.", "At 633 nm, depending on the polarisation, it reflects 91% along a, 93% along b and 94% along c, a contrast of 2 points by the unrounded values.", "Between 0.5 and 5 eV, a small sphere of it in water absorbs with its most prominent peak at 2.40 eV, where its cross-section for each volume is 93 μm² per μm³ and ε is −4.3 + 2.4i for the polarisation that absorbs most. The sphere's plasmon needs ε₁ near −3.5 and a small ε₂.", "From 5.58 eV to 5.72 eV, ε₁ is negative for one polarisation and positive for another. But to count as hyperbolic it has to be larger in size than ε₂ in both, and no such range is 0.05 eV wide. Within that stretch it comes nearest at 5.64 eV, where ε is 0.10 + 3.7i along a, −0.11 + 3.7i along b and 0.02 + 3.7i along c."]}, "run_times": {"this_property": ["r²SCAN single point with independent-particle optics (6 atoms, 576 k-points, 92 bands, k·p interpolation between the k-points): 80 s on 4 vCPUs (AMD EPYC)."]}}